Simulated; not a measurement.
{"formula": "LuCuS2", "space_group": "Pnma", "property": "band gap under pressure", "method": {"name": "r²SCAN, from cells of slightly less and more volume with the shape and atoms relaxed, at 0 K", "program": "dft", "known_error": "In our tests of r²SCAN on nine mostly stiff crystals without moments, the gap's dE/d ln V was on average 1.0 eV from the measured one and its dE/dP 7 meV per GPa, though a soft crystal's error per GPa can be many times that."}, "notes": ["The remaining notes are on the crystal's structure and ground state.", "r²SCAN puts Cu's and Ag's filled d levels too high, so such a compound's gap is typically 0.6 to 1.1 eV too narrow, and can close."], "values": {"gap_slope_with_pressure_meV_per_GPa": -24.5, "gap_slope_with_log_volume_eV": 1.96, "least_direct_gap_slope_with_log_volume_eV": 1.23, "hydrostatic_bulk_modulus_GPa": 79.9}, "structure": {"cell": {"a": 13.126, "b": 3.876, "c": 6.192}, "sites": [["Lu", "4c", 0.1342, 0.25, -0.001], ["Cu", "4c", 0.4539, 0.25, 0.117], ["S", "4c", 0.2937, 0.25, 0.2626], ["S", "4c", 0.4599, 0.25, 0.7407]], "relaxed_in": "r²SCAN", "starting_structure": "a measured one from the Crystallography Open Database"}, "ground_state": {"method": "r²SCAN", "program": "dft", "energy_above_hull_meV_per_atom": 0, "band_gap_eV": 1.93, "magnetic_order": "none"}, "notes_on_the_results": {"notes": ["With 2% less and more volume (steps of 0.02 in ln V), and the shape and atoms relaxed, the pressure changes by +1.66 and −1.54 GPa, which is a bulk modulus of 79.9 GPa. Each 1% of volume changes a by 0.39%, b by 0.34% and c by 0.27%.", "The r²SCAN gap changes by −40 meV when squeezed and by +38 meV when stretched, so dE/d ln V is 1.96 eV and dE/dP is −24.5 meV per GPa.", "The least direct gap changes by −25 meV when squeezed and by +24 meV when stretched, so its dE/d ln V is 1.23 eV and its dE/dP is −15.4 meV per GPa."]}, "run_times": {"this_property": ["r²SCAN relaxation in a fixed cell, 6 runs (16 atoms, 112 k-points): from 7 s (2 steps) to 48 s (4 steps) on 16 vCPUs, summing to 2.2 min.", "r²SCAN single point with band energies, 3 runs (16 atoms, 30 k-points, bands at 23 k-points): 29 to 31 s each on 4 vCPUs (Intel Xeon), summing to 89 s.", "Together these used 41 vCPU-minutes."]}}